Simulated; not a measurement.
{"subject": "Diffusion of Ag along the (10-13)[1-210] symmetric tilt boundary of Ru (hcp)", "series": ["Solutes and the host's own atoms diffusing along the (10-13)[1-210] symmetric tilt boundary of Ru (hcp), in which the moving element changes", "Diffusion of Ag along grain boundaries of Ru (hcp), in which the boundary changes", "Diffusion of Ag along the (10-13)[1-210] symmetric tilt boundary of metals, in which the host changes"], "method": "Plane-wave PAW r²SCAN, at a cutoff of 450 eV, with no spin–orbit coupling, zero-point energy, tunnelling or entropy. The periodic cell has 132 sites and one defect, 8.1 Å from its images. Its size is fixed, as are the atoms at its second boundary, 13.5 Å away. The perfect crystal's cell has 96 sites, and meshes that are about as dense. A learned potential proposed the defect's forms and the hops between them, some of several atoms at once, within about 4.5 Å of the boundary. An optimiser of ours then relaxed on r²SCAN's forces the forms that might be lowest, and the forms and saddles of the lowest routes, aiming at 0.03 eV/Å, on 6 k-points and with a Gaussian smearing of 0.25 eV. Those runs had no spin. It passed by those of the host's hops that the potential, corrected by the case's DFT results, put about 0.3 eV or more under their route's top. Hops in which atoms pass from site to site in a ring round the cell were left out. Each relaxed hop was traced from end to end, in steps that move no atom by more than about 1 Å, so a short one may have no points but its ends and its top. No frequencies were calculated. Each energy is a single point on 30 k-points, with a search for lower electronic states, extrapolated from a smearing of 0.15 eV. There the program solves a few k-points and interpolates to the rest, and the search's trials take a coarser mesh. The other methods are such single points on r²SCAN's deciding structures, on 30 k-points, scaled to their own volume of Ru: PBEsol (360 eV, lengths × 0.9954) and RPBE (360 eV, lengths × 1.0116). Lengths, charges and moments are r²SCAN's. A route is a chain of hops that carries Ag on without end, at least partly along the named direction, and its migration barrier is its highest point over that defect's lowest form. A guest and its vacancy or extra atom travel together, within about half the cell's width, so routes on which they part are left out. Each activation energy counts from the lowest state in its own cell, so where the boundary binds the mover it can have a higher one than the crystal and still carry more. An activation energy adds the cost of forming that defect from the lowest state of Ag in the same cell, with the host's atoms taken from or given to the perfect crystal.", "known_errors": "In random cases without a gap, a second search, twice as hard and on another potential, changed the easiest direction's value by 0.03 eV on average (2% of the mean value), and by over 0.1 eV in 4 of 32, and the other direction's by 0.02 eV on average (1% of the mean value), and by over 0.1 eV in 3 of 32. In tests, mostly of metals' grain boundaries, a new search in a cell of about twice the area changed the easiest direction's value by 0.15 eV on average (8% of the mean value), and by over 0.1 eV in 7 of 12, and the other direction's by 0.13 eV on average (6% of the mean value), and by over 0.1 eV in 3 of 11. One ordered boundary or interface at 0 K isn't a real one, which is more disordered and has many routes.", "lab_check": "This sort missed its lab check, of activation energies in metals. Differences between guests in one metal were off by 0.41 eV, or 148% of their measured size. Differences between metals' self-diffusion were off by 0.50 eV, or 54% of their measured size. Most guests' measurements are of the triple product, which includes segregation, and were compared with the route's top over the guest in the perfect crystal. The median of three of our higher-energy boundaries stood for a polycrystal. Each was taken in its easiest direction, though a real polycrystal needs the harder ones too.", "clean_boundary": {"method": "r²SCAN", "crystal": "hcp", "disorientation_deg": 62.47, "energy_J_m2": 0.772, "excess_volume_A": 0.11, "work_of_separation_J_m2": 5.85, "roomiest_hole_radius_A": 2.06, "roomiest_hole_radius_in_the_bulk_A": 1.89, "repeat_in_coincidence_cells": 1, "found_by": "A search of 1,768 trials on interatomic potentials, ranked by the learned PET-MAD, varied the grains' slide, the boundary's number of atoms and its repeat, at the crystal's composition. r²SCAN relaxed the lowest candidates, and this is the lowest of those that ended soundly, or the simplest that ties with it."}, "in_the_perfect_crystal": [{"defect": "Ag on a site", "searched": {"PET-MAD": {"starts": 5, "forms": 1}, "r²SCAN": {"forms": 1}}, "forms": [{"form": "A", "Ag": {"neighbours_A": {"Ru": [2.69, 2.7, 2.7, 2.7, 2.7, 2.7, 2.74, 2.74, 2.74, 2.74, 2.74, 2.74]}, "next_atom_beyond_those_A": 3.77, "Voronoi_volume_A3": 14.2, "from_the_nearest_Ru_site_A": 0.0, "Bader_charge_e": -0.12}, "over_the_lowest_form_eV": {"r²SCAN": 0.0}}], "lowest_form_over_the_lowest_state_of_Ag_here_eV": {"r²SCAN": 0.0, "PBEsol": 0.0, "RPBE": 0.0}}, {"defect": "Ag in place of Ru, with one Ru vacancy", "searched": {"PET-MAD": {"starts": 40, "forms": 11, "paths": 35}, "r²SCAN": {"forms": 4, "paths": 3, "further_tops_looked_at": 1}}, "forms": [{"form": "A", "Ag": {"neighbours_A": {"Ru": [2.65, 2.66, 2.69, 2.69, 2.72, 2.74, 2.74, 2.76, 2.77, 2.78, 2.78]}, "next_atom_beyond_those_A": 3.7, "Voronoi_volume_A3": 15.6, "from_the_nearest_Ru_site_A": 0.11, "Bader_charge_e": -0.11}, "emptiest_Ru_site_before_it_was_emptied": {"neighbours_A": {"Ru": [2.64, 2.64, 2.64, 2.64, 2.64, 2.64, 2.7, 2.7, 2.7, 2.7, 2.7, 2.7]}, "next_atom_beyond_those_A": 3.78, "Voronoi_volume_A3": 13.5}, "nearest_atom_to_that_site_now_A": 2.54, "Ag_to_that_A": 2.54, "over_the_lowest_form_eV": {"r²SCAN": 0.0}}, {"form": "B", "Ag": {"neighbours_A": {"Ru": [2.67, 2.67, 2.69, 2.69, 2.7, 2.71, 2.73, 2.73, 2.77, 2.78, 2.86]}, "next_atom_beyond_those_A": 3.69, "Voronoi_volume_A3": 15.5, "from_the_nearest_Ru_site_A": 0.09, "Bader_charge_e": -0.12}, "emptiest_Ru_site_before_it_was_emptied": {"neighbours_A": {"Ru": [2.64, 2.64, 2.64, 2.64, 2.64, 2.64, 2.7, 2.7, 2.7, 2.7, 2.7, 2.7]}, "next_atom_beyond_those_A": 3.78, "Voronoi_volume_A3": 13.5}, "nearest_atom_to_that_site_now_A": 2.61, "Ag_to_that_A": 2.61, "over_the_lowest_form_eV": {"r²SCAN": 0.02}}, {"form": "C", "Ag": {"neighbours_A": {"Ru": [2.69, 2.69, 2.7, 2.7, 2.7, 2.7, 2.74, 2.74, 2.74, 2.74, 2.75, 2.75]}, "next_atom_beyond_those_A": 3.77, "Voronoi_volume_A3": 14.2, "from_the_nearest_Ru_site_A": 0.0, "Bader_charge_e": -0.11}, "emptiest_Ru_site_before_it_was_emptied": {"neighbours_A": {"Ru": [2.64, 2.64, 2.64, 2.64, 2.64, 2.64, 2.7, 2.7, 2.7, 2.7, 2.7, 2.7]}, "next_atom_beyond_those_A": 3.78, "Voronoi_volume_A3": 13.5}, "nearest_atom_to_that_site_now_A": 2.61, "Ag_to_that_A": 4.68, "over_the_lowest_form_eV": {"r²SCAN": 0.35}}], "lowest_form_over_the_lowest_state_of_Ag_here_eV": {"r²SCAN": 2.43, "PBEsol": 2.66, "RPBE": 2.27}, "main_hops": [{"hop": 1, "between_forms": ["B", "B"], "atoms_that_move_A": [["Ag", 2.52]], "Ag_at_the_top": {"neighbours_A": {"Ru": [2.46, 2.51, 2.51, 2.6, 2.87, 2.87, 2.88, 2.88]}, "next_atom_beyond_those_A": 3.48, "Voronoi_volume_A3": 17.5, "Bader_charge_e": -0.04}, "top_over_its_two_ends_eV": {"r²SCAN": [1.4, 1.4]}, "top_over_the_lowest_form_eV": {"r²SCAN": 1.42}}, {"hop": 2, "between_forms": ["B", "B"], "atoms_that_move_A": [["Ru", 2.76]], "Ru_at_the_top": {"neighbours_A": {"Ru": [2.35, 2.47, 2.47, 2.79, 2.8, 2.8, 2.8], "Ag": [2.6]}, "next_atom_beyond_those_A": 3.45, "Voronoi_volume_A3": 16.8, "Bader_charge_e": 0.1}, "top_over_its_two_ends_eV": {"r²SCAN": [2.23, 2.23]}, "top_over_the_lowest_form_eV": {"r²SCAN": 2.25}}, {"hop": 3, "between_forms": ["B", "C"], "atoms_that_move_A": [["Ru", 2.63]], "Ru_at_the_top": {"neighbours_A": {"Ru": [2.4, 2.44, 2.44, 2.54, 2.8, 2.8, 2.83, 2.83]}, "next_atom_beyond_those_A": 3.46, "Voronoi_volume_A3": 16.8, "Bader_charge_e": 0.08}, "top_over_its_two_ends_eV": {"r²SCAN": [2.34, 2.01]}, "top_over_the_lowest_form_eV": {"r²SCAN": 2.36}}], "lowest_route_in_any_direction": {"hops_in_a_repeat": 5, "repeat_A": 2.7, "highest_hop": 3, "migration_barrier_eV": {"r²SCAN": 2.36, "PBEsol": 2.45, "RPBE": 2.17}}}, {"defect": "Ag as an interstitial, or on a site beside an interstitial Ru atom", "not_calculated": "The learned potential put this defect's forms, and any routes that it found, over 1 eV above another's."}], "at_the_boundary": [{"defect": "Ag on a site", "searched": {"PET-MAD": {"starts": 24, "forms": 8}, "r²SCAN": {"forms": 2}}, "forms": [{"form": "A", "Ag": {"height_A": 0.0, "neighbours_A": {"Ru": [2.77, 2.77, 2.77, 2.78, 2.78, 2.78, 2.78, 2.78, 2.8, 2.8, 2.8, 2.81]}, "next_atom_beyond_those_A": 3.82, "Voronoi_volume_A3": 15.5, "from_the_nearest_Ru_site_A": 0.06, "Bader_charge_e": -0.1}, "over_the_lowest_form_eV": {"r²SCAN": 0.0}}], "lowest_form_over_the_lowest_state_of_Ag_here_eV": {"r²SCAN": 0.0, "PBEsol": 0.0, "RPBE": 0.0}}, {"defect": "Ag in place of Ru, with one Ru vacancy", "searched": {"PET-MAD": {"starts": 174, "forms": 148, "paths": 311}, "r²SCAN": {"forms": 19, "paths": 17, "further_tops_looked_at": 24}}, "forms": [{"form": "A", "Ag": {"height_A": 0.86, "neighbours_A": {"Ru": [2.63, 2.7, 2.7, 2.79, 2.79, 2.79, 2.79, 2.87, 2.87, 2.92]}, "next_atom_beyond_those_A": 3.45, "Voronoi_volume_A3": 17.7, "from_the_nearest_Ru_site_A": 0.4, "Bader_charge_e": -0.05}, "emptiest_Ru_site_before_it_was_emptied": {"height_A": 1.26, "neighbours_A": {"Ru": [2.51, 2.6, 2.6, 2.6, 2.65, 2.65, 2.7, 2.7, 2.7, 2.7, 2.78]}, "next_atom_beyond_those_A": 3.69, "Voronoi_volume_A3": 13.8}, "nearest_atom_to_that_site_now_A": 2.12, "Ag_to_that_A": 2.12, "over_the_lowest_form_eV": {"r²SCAN": 0.0}}, {"form": "B", "Ag": {"height_A": 1.21, "neighbours_A": {"Ru": [2.55, 2.64, 2.65, 2.68, 2.72, 2.72, 2.74, 2.75, 2.81, 2.95]}, "next_atom_beyond_those_A": 3.49, "Voronoi_volume_A3": 16.2, "from_the_nearest_Ru_site_A": 0.14, "Bader_charge_e": -0.1}, "emptiest_Ru_site_before_it_was_emptied": {"height_A": 1.26, "neighbours_A": {"Ru": [2.51, 2.6, 2.6, 2.6, 2.65, 2.65, 2.7, 2.7, 2.7, 2.7, 2.78]}, "next_atom_beyond_those_A": 3.69, "Voronoi_volume_A3": 13.8}, "nearest_atom_to_that_site_now_A": 2.4, "Ag_to_that_A": 2.58, "over_the_lowest_form_eV": {"r²SCAN": 0.54}}, {"form": "C", "Ag": {"height_A": 1.21, "neighbours_A": {"Ru": [2.55, 2.66, 2.68, 2.68, 2.7, 2.71, 2.75, 2.76, 2.77, 2.77, 2.77]}, "next_atom_beyond_those_A": 3.59, "Voronoi_volume_A3": 14.7, "from_the_nearest_Ru_site_A": 0.09, "Bader_charge_e": -0.14}, "emptiest_Ru_site_before_it_was_emptied": {"height_A": 1.26, "neighbours_A": {"Ru": [2.51, 2.6, 2.6, 2.6, 2.65, 2.65, 2.7, 2.7, 2.7, 2.7, 2.78]}, "next_atom_beyond_those_A": 3.69, "Voronoi_volume_A3": 13.8}, "nearest_atom_to_that_site_now_A": 2.38, "Ag_to_that_A": 3.68, "over_the_lowest_form_eV": {"r²SCAN": 0.67}}, {"form": "D", "Ag": {"height_A": 0.05, "neighbours_A": {"Ru": [2.75, 2.76, 2.76, 2.77, 2.78, 2.79, 2.79, 2.79, 2.8, 2.83, 2.85]}, "next_atom_beyond_those_A": 3.79, "Voronoi_volume_A3": 16.7, "from_the_nearest_Ru_site_A": 0.06, "Bader_charge_e": -0.11}, "emptiest_Ru_site_before_it_was_emptied": {"height_A": 1.33, "neighbours_A": {"Ru": [2.6, 2.64, 2.64, 2.65, 2.65, 2.66, 2.7, 2.7, 2.71, 2.71, 2.78, 2.78]}, "next_atom_beyond_those_A": 3.75, "Voronoi_volume_A3": 13.7}, "nearest_atom_to_that_site_now_A": 2.63, "Ag_to_that_A": 2.67, "over_the_lowest_form_eV": {"r²SCAN": 1.01}}, {"form": "E", "Ag": {"height_A": 1.34, "neighbours_A": {"Ru": [2.67, 2.69, 2.7, 2.7, 2.7, 2.72, 2.77, 2.77, 2.78, 2.79, 2.81, 2.81]}, "next_atom_beyond_those_A": 3.7, "Voronoi_volume_A3": 14.6, "from_the_nearest_Ru_site_A": 0.01, "Bader_charge_e": -0.11}, "emptiest_Ru_site_before_it_was_emptied": {"height_A": 0.0, "neighbours_A": {"Ru": [2.63, 2.63, 2.64, 2.64, 2.64, 2.64, 2.7, 2.7, 2.7, 2.7, 2.7, 2.7]}, "next_atom_beyond_those_A": 3.77, "Voronoi_volume_A3": 13.4}, "nearest_atom_to_that_site_now_A": 2.55, "Ag_to_that_A": 4.65, "over_the_lowest_form_eV": {"r²SCAN": 1.15}}, {"form": "F", "Ag": {"height_A": 1.26, "neighbours_A": {"Ru": [2.67, 2.68, 2.72, 2.72, 2.73, 2.76, 2.77, 2.77, 2.79, 2.87, 2.92]}, "next_atom_beyond_those_A": 3.67, "Voronoi_volume_A3": 16.3, "from_the_nearest_Ru_site_A": 0.12, "Bader_charge_e": -0.11}, "emptiest_Ru_site_before_it_was_emptied": {"height_A": 0.0, "neighbours_A": {"Ru": [2.7, 2.7, 2.71, 2.71, 2.71, 2.71, 2.73, 2.73, 2.73, 2.73, 2.78, 2.78]}, "next_atom_beyond_those_A": 3.77, "Voronoi_volume_A3": 14.6}, "nearest_atom_to_that_site_now_A": 2.59, "Ag_to_that_A": 2.59, "over_the_lowest_form_eV": {"r²SCAN": 1.37}}, {"form": "G", "Ag": {"height_A": 1.32, "neighbours_A": {"Ru": [2.67, 2.69, 2.7, 2.7, 2.75, 2.77, 2.77, 2.79, 2.82, 2.86, 2.89]}, "next_atom_beyond_those_A": 3.64, "Voronoi_volume_A3": 16.3, "from_the_nearest_Ru_site_A": 0.12, "Bader_charge_e": -0.09}, "emptiest_Ru_site_before_it_was_emptied": {"height_A": 1.33, "neighbours_A": {"Ru": [2.6, 2.64, 2.64, 2.65, 2.65, 2.66, 2.7, 2.7, 2.71, 2.71, 2.78, 2.78]}, "next_atom_beyond_those_A": 3.75, "Voronoi_volume_A3": 13.7}, "nearest_atom_to_that_site_now_A": 2.57, "Ag_to_that_A": 2.58, "over_the_lowest_form_eV": {"r²SCAN": 1.56}}], "lowest_form_over_the_lowest_state_of_Ag_here_eV": {"r²SCAN": 1.47, "PBEsol": 1.67, "RPBE": 1.38}, "main_hops": [{"hop": 1, "between_forms": ["B", "B"], "atoms_that_move_A": [["Ag", 2.46]], "Ag_at_the_top": {"height_A": 1.05, "neighbours_A": {"Ru": [2.46, 2.57, 2.62, 2.67, 2.68, 2.85, 2.85, 3.01, 3.02]}, "next_atom_beyond_those_A": 3.47, "Voronoi_volume_A3": 17.4, "Bader_charge_e": -0.07}, "top_over_its_two_ends_eV": {"r²SCAN": [0.39, 0.39]}, "top_over_the_lowest_form_eV": {"r²SCAN": 0.92}}, {"hop": 2, "between_forms": ["C", "B"], "atoms_that_move_A": [["Ru", 2.27]], "Ru_at_the_top": {"height_A": 0.02, "neighbours_A": {"Ru": [2.42, 2.53, 2.64, 2.73, 2.81, 3.09], "Ag": [3.06]}, "next_atom_beyond_those_A": 3.11, "Voronoi_volume_A3": 18.0, "Bader_charge_e": 0.13, "moment_muB": 1.02}, "top_over_its_two_ends_eV": {"r²SCAN": [1.03, 1.16]}, "top_over_the_lowest_form_eV": {"r²SCAN": 1.7}}, {"hop": 3, "between_forms": ["A", "C"], "atoms_that_move_A": [["Ru", 2.7]], "Ru_at_the_top": {"height_A": 1.14, "neighbours_A": {"Ru": [2.38, 2.52, 2.54, 2.78, 2.79, 2.8, 3.0], "Ag": [2.55]}, "next_atom_beyond_those_A": 3.07, "Voronoi_volume_A3": 16.5, "Bader_charge_e": 0.05}, "top_over_its_two_ends_eV": {"r²SCAN": [1.71, 1.04]}, "top_over_the_lowest_form_eV": {"r²SCAN": 1.71}}, {"hop": 4, "between_forms": ["F", "D"], "atoms_that_move_A": [["Ag", 2.55]], "Ag_at_the_top": {"height_A": 0.7, "neighbours_A": {"Ru": [2.52, 2.54, 2.55, 2.65, 2.91, 2.96, 2.97, 2.98]}, "next_atom_beyond_those_A": 3.48, "Voronoi_volume_A3": 18.7, "Bader_charge_e": -0.04}, "top_over_its_two_ends_eV": {"r²SCAN": [0.93, 1.29]}, "top_over_the_lowest_form_eV": {"r²SCAN": 2.3}}, {"hop": 5, "between_forms": ["one that isn't listed", "one that isn't listed"], "atoms_that_move_A": [["Ru", 2.72]], "Ru_at_the_top": {"height_A": 1.23, "neighbours_A": {"Ru": [2.45, 2.45, 2.46, 2.64, 2.75, 2.77, 2.82, 2.86]}, "next_atom_beyond_those_A": 3.41, "Voronoi_volume_A3": 17.0, "Bader_charge_e": 0.08}, "top_over_the_lowest_form_eV": {"r²SCAN": 3.26}}, {"hop": 6, "between_forms": ["one that isn't listed", "one that isn't listed"], "atoms_that_move_A": [["Ru", 2.74]], "Ru_at_the_top": {"height_A": 0.6, "neighbours_A": {"Ru": [2.32, 2.4, 2.44, 2.66], "Ag": [2.69]}, "next_atom_beyond_those_A": 3.1, "Voronoi_volume_A3": 17.2, "Bader_charge_e": 0.06}, "top_over_the_lowest_form_eV": {"r²SCAN": 3.28}}, {"hop": 7, "between_forms": ["F", "one that isn't listed"], "atoms_that_move_A": [["Ru", 2.71]], "Ru_at_the_top": {"height_A": 0.68, "neighbours_A": {"Ru": [2.42, 2.47, 2.47, 2.66, 2.84, 2.88, 2.94], "Ag": [2.82]}, "next_atom_beyond_those_A": 3.48, "Voronoi_volume_A3": 17.8, "Bader_charge_e": 0.07}, "top_over_the_lowest_form_eV": {"r²SCAN": 3.3}}, {"hop": 8, "between_forms": ["G", "E"], "atoms_that_move_A": [["Ru", 2.57]], "Ru_at_the_top": {"height_A": 0.64, "neighbours_A": {"Ru": [2.45, 2.46, 2.46, 2.57]}, "next_atom_beyond_those_A": 2.84, "Voronoi_volume_A3": 17.3, "Bader_charge_e": 0.08, "moment_muB": 0.7}, "top_over_its_two_ends_eV": {"r²SCAN": [1.77, 2.18]}, "top_over_the_lowest_form_eV": {"r²SCAN": 3.33}}], "lowest_route_along_[1-210]": {"hops_in_a_repeat": 5, "repeat_A": {"[1-210]": 2.7, "[30-3-2]": 0.0}, "highest_hop": 3, "migration_barrier_eV": {"r²SCAN": 1.71, "PBEsol": 1.7, "RPBE": 1.62}}, "lowest_route_along_[30-3-2]": {"hops_in_a_repeat": 17, "repeat_A": {"[1-210]": 1.35, "[30-3-2]": 8.22}, "highest_hop": 8, "migration_barrier_eV": {"r²SCAN": 3.33, "PBEsol": 3.43, "RPBE": 3.1}}}, {"defect": "Ag as an interstitial, or on a site beside an interstitial Ru atom", "not_calculated": "The learned potential put this defect's forms, and any routes that it found, over 1 eV above another's."}], "result": {"in the perfect crystal": {"carried_in_r²SCAN_by": "Ag in place of Ru, with one Ru vacancy", "activation_energy_eV": {"r²SCAN": 4.79, "PBEsol": 5.11, "RPBE": 4.45}}, "along [1-210]": {"carried_in_r²SCAN_by": "Ag in place of Ru, with one Ru vacancy", "activation_energy_eV": {"r²SCAN": 3.18, "PBEsol": 3.37, "RPBE": 2.99}}, "along [30-3-2]": {"carried_in_r²SCAN_by": "Ag in place of Ru, with one Ru vacancy", "activation_energy_eV": {"r²SCAN": 4.79, "PBEsol": 5.1, "RPBE": 4.48}}, "easiest_top_over_the_lowest_state_in_the_perfect_crystal_eV": {"r²SCAN": 2.43, "PBEsol": 2.66, "RPBE": 2.28}, "easiest_direction_less_the_perfect_crystal_eV": {"r²SCAN": -1.62, "PBEsol": -1.74, "RPBE": -1.45}, "with_the_segregation_energy_counted": {"about": "That difference plus the segregation energy is the change in the activation energy of the flux of Ag, while it's dilute and in equilibrium with the perfect crystal. A strongly bound one soon fills its sites, and then gains less.", "easiest_direction_less_the_perfect_crystal_eV": {"r²SCAN": -2.36, "PBEsol": -2.44, "RPBE": -2.16}, "agreement": "The methods agree on the sign. In r²SCAN, PBEsol and RPBE that flux has a lower activation energy along the boundary. They span 0.28 eV, or 11% of the largest."}, "log10_rates": {"about": "The common logarithm of (kT/h) exp(−E/kT), per second, with that activation energy as E. The prefactor is assumed, and entropies and correlation are left out, so it may be off by a few powers of ten.", "at_100_C": {"easiest direction": {"r²SCAN": -30.1, "PBEsol": -32.6, "RPBE": -27.5, "spread": 5.1}, "perfect crystal": {"r²SCAN": -51.8, "PBEsol": -56.1, "RPBE": -47.2, "spread": 8.9}}, "at_400_C": {"easiest direction": {"r²SCAN": -10.7, "PBEsol": -12.1, "RPBE": -9.2, "spread": 2.9}, "perfect crystal": {"r²SCAN": -22.7, "PBEsol": -25.1, "RPBE": -20.2, "spread": 4.9}}}}, "structures": {"of": "Ag in place of Ru, with one Ru vacancy, at the boundary, relaxed in r²SCAN", "cell_A": [[8.1123, 0.0, 0.0], [4.0562, 8.2173, 0.0], [0.0, 0.0, 26.9493]], "boundary_at_z_A": 13.47, "symbols": "Ru Ru Ru Ru Ru Ru Ru Ru Ru Ru Ru Ru Ru Ru Ru Ru Ru Ru Ru Ru Ru Ru Ru Ru Ru Ru Ru Ru Ru Ru Ru Ru Ru Ru Ru Ru Ru Ru Ru Ru Ru Ru Ru Ru Ru Ru Ru Ru Ru Ru Ru Ru Ru Ru Ru Ru Ru Ru Ru Ru Ru Ru Ru Ru Ru Ru Ru Ru Ru Ru Ru Ru Ru Ru Ru Ru Ru Ru Ru Ru Ru Ru Ru Ru Ru Ru Ru Ru Ru Ru Ru Ru Ru Ru Ru Ru Ru Ru Ru Ru Ru Ru Ru Ru Ru Ru Ru Ru Ru Ru Ru Ru Ru Ru Ru Ru Ru Ru Ru Ru Ru Ru Ru Ru Ru Ru Ru Ru Ru Ru Ag", "lowest_form_A": [[2.03, 3.55, 0.0], [-0.68, 7.32, 0.0], [2.03, 1.07, 1.26], [0.68, 5.48, 1.33], [0.68, 5.48, 25.62], [2.03, 1.07, 25.69], [4.73, 3.55, 0.0], [2.03, 7.32, 0.0], [4.73, 1.07, 1.26], [3.38, 5.48, 1.33], [3.38, 5.48, 25.62], [4.73, 1.07, 25.69], [7.44, 3.55, 0.0], [4.73, 7.32, 0.0], [7.44, 1.07, 1.26], [6.08, 5.48, 1.33], [6.08, 5.48, 25.62], [7.44, 1.07, 25.69], [0.68, 3.08, 2.33], [-0.68, 7.54, 2.62], [-0.68, 5.1, 3.58], [2.03, 1.34, 3.85], [0.67, 7.1, 4.83], [0.68, 3.34, 5.0], [0.68, 0.88, 6.05], [-0.68, 5.32, 6.24], [2.03, 2.89, 7.26], [0.67, 7.32, 7.46], [0.67, 4.88, 8.48], [0.68, 1.12, 8.67], [-0.68, 6.9, 9.69], [2.02, 3.13, 9.91], [2.03, 0.68, 10.87], [0.69, 5.11, 11.15], [0.68, 2.72, 12.16], [-0.68, 4.57, 13.5], [1.99, 0.96, 13.51], [0.67, 2.74, 14.81], [0.68, 5.15, 15.79], [2.04, 0.66, 16.08], [2.02, 3.14, 17.04], [-0.68, 6.92, 17.23], [0.69, 1.12, 18.28], [0.67, 4.89, 18.47], [0.67, 7.33, 19.49], [2.03, 2.9, 19.69], [-0.68, 5.33, 20.71], [0.68, 0.89, 20.9], [0.68, 3.34, 21.94], [0.68, 7.1, 22.12], [2.03, 1.35, 23.1], [-0.68, 5.1, 23.37], [-0.68, 7.54, 24.32], [0.68, 3.08, 24.62], [3.38, 3.08, 2.33], [2.03, 7.54, 2.62], [2.03, 5.1, 3.58], [4.73, 1.34, 3.84], [3.38, 7.1, 4.83], [3.38, 3.33, 5.02], [3.38, 0.89, 6.05], [2.03, 5.33, 6.23], [4.73, 2.89, 7.26], [3.38, 7.32, 7.46], [3.38, 4.88, 8.49], [3.38, 1.11, 8.68], [2.02, 6.88, 9.65], [4.74, 3.13, 9.91], [4.73, 0.68, 10.87], [3.38, 5.12, 11.16], [3.38, 2.7, 12.16], [2.09, 7.14, 12.23], [2.01, 4.68, 13.48], [4.77, 0.96, 13.51], [2.05, 7.14, 14.72], [3.38, 2.72, 14.8], [3.38, 5.13, 15.8], [4.72, 0.66, 16.08], [4.74, 3.14, 17.04], [2.02, 6.88, 17.3], [3.38, 1.13, 18.27], [3.38, 4.88, 18.46], [3.38, 7.33, 19.49], [4.73, 2.9, 19.69], [2.03, 5.34, 20.71], [3.38, 0.89, 20.9], [3.38, 3.33, 21.93], [3.38, 7.1, 22.12], [4.73, 1.35, 23.1], [2.03, 5.1, 23.37], [2.03, 7.54, 24.33], [3.38, 3.08, 24.63], [6.08, 3.08, 2.33], [4.73, 7.54, 2.62], [4.73, 5.1, 3.58], [7.44, 1.34, 3.85], [6.08, 7.1, 4.83], [6.08, 3.34, 5.0], [6.08, 0.88, 6.05], [4.73, 5.33, 6.23], [7.44, 2.89, 7.25], [6.09, 7.32, 7.46], [6.09, 4.88, 8.48], [6.08, 1.12, 8.67], [4.74, 6.88, 9.65], [7.44, 3.12, 9.92], [7.44, 0.69, 10.85], [6.07, 5.11, 11.15], [6.07, 2.72, 12.16], [4.68, 7.14, 12.23], [4.74, 4.68, 13.48], [7.44, 0.91, 13.48], [4.71, 7.14, 14.72], [6.09, 2.74, 14.81], [6.09, 5.14, 15.79], [7.44, 0.69, 16.09], [7.44, 3.12, 17.04], [4.74, 6.88, 17.3], [6.08, 1.12, 18.28], [6.09, 4.89, 18.47], [6.1, 7.33, 19.49], [7.44, 2.89, 19.7], [4.73, 5.34, 20.72], [6.08, 0.89, 20.9], [6.08, 3.34, 21.94], [6.08, 7.1, 22.12], [7.44, 1.34, 23.1], [4.73, 5.1, 23.37], [4.73, 7.54, 24.33], [6.08, 3.08, 24.62], [-0.68, 7.05, 12.61]], "top_of_the_easiest_route_A": [[2.03, 3.55, 0.0], [-0.68, 7.32, 0.0], [2.03, 1.07, 1.26], [0.68, 5.48, 1.33], [0.68, 5.48, 25.62], [2.03, 1.07, 25.69], [4.73, 3.55, 0.0], [2.03, 7.32, 0.0], [4.73, 1.07, 1.26], [3.38, 5.48, 1.33], [3.38, 5.48, 25.62], [4.73, 1.07, 25.69], [7.44, 3.55, 0.0], [4.73, 7.32, 0.0], [7.44, 1.07, 1.26], [6.08, 5.48, 1.33], [6.08, 5.48, 25.62], [7.44, 1.07, 25.69], [0.67, 3.08, 2.33], [-0.68, 7.54, 2.62], [-0.68, 5.1, 3.58], [2.02, 1.35, 3.84], [0.67, 7.11, 4.83], [0.67, 3.34, 5.01], [0.66, 0.89, 6.05], [-0.69, 5.34, 6.24], [2.01, 2.9, 7.26], [0.67, 7.33, 7.46], [0.66, 4.9, 8.49], [0.65, 1.13, 8.67], [-0.7, 6.91, 9.64], [2.0, 3.15, 9.91], [1.99, 0.72, 10.85], [0.68, 5.1, 11.15], [0.66, 2.72, 12.18], [-0.67, 4.62, 13.52], [2.0, 0.95, 13.49], [0.69, 2.7, 14.82], [0.73, 4.99, 15.91], [2.08, 0.61, 16.05], [2.06, 3.08, 17.06], [-0.62, 6.89, 17.22], [0.7, 1.11, 18.26], [0.7, 4.86, 18.5], [0.69, 7.32, 19.48], [2.04, 2.89, 19.7], [-0.67, 5.33, 20.71], [0.69, 0.88, 20.89], [0.69, 3.34, 21.94], [0.68, 7.1, 22.12], [2.04, 1.34, 23.1], [-0.67, 5.1, 23.37], [-0.67, 7.54, 24.32], [0.68, 3.08, 24.62], [3.37, 3.08, 2.33], [2.02, 7.54, 2.62], [2.02, 5.1, 3.58], [4.72, 1.35, 3.85], [3.37, 7.11, 4.84], [3.37, 3.33, 5.02], [3.37, 0.89, 6.05], [2.01, 5.34, 6.24], [4.72, 2.91, 7.25], [3.36, 7.33, 7.48], [3.36, 4.89, 8.5], [3.36, 1.12, 8.68], [2.0, 6.9, 9.73], [4.72, 3.14, 9.91], [4.72, 0.72, 10.85], [3.35, 5.14, 11.18], [3.37, 2.72, 12.16], [2.05, 7.12, 12.38], [1.99, 4.69, 13.48], [4.77, 0.99, 13.5], [0.38, 6.95, 14.62], [3.38, 2.74, 14.8], [3.42, 5.14, 15.8], [4.75, 0.73, 16.13], [4.75, 3.2, 17.04], [2.03, 6.92, 17.2], [3.4, 1.12, 18.28], [3.39, 4.89, 18.47], [3.38, 7.32, 19.47], [4.75, 2.91, 19.69], [2.04, 5.33, 20.72], [3.4, 0.88, 20.9], [3.39, 3.33, 21.94], [3.39, 7.1, 22.12], [4.74, 1.34, 23.11], [2.03, 5.1, 23.37], [2.03, 7.54, 24.33], [3.38, 3.08, 24.62], [6.08, 3.08, 2.33], [4.73, 7.54, 2.62], [4.72, 5.1, 3.58], [7.43, 1.34, 3.85], [6.07, 7.11, 4.83], [6.07, 3.34, 5.0], [6.07, 0.9, 6.05], [4.72, 5.34, 6.24], [7.42, 2.9, 7.25], [6.07, 7.33, 7.45], [6.07, 4.89, 8.48], [6.06, 1.13, 8.67], [4.72, 6.89, 9.65], [7.42, 3.14, 9.91], [7.4, 0.69, 10.88], [6.03, 5.1, 11.13], [6.08, 2.73, 12.14], [4.63, 7.15, 12.24], [4.73, 4.7, 13.5], [7.45, 0.92, 13.49], [4.67, 7.17, 14.73], [6.1, 2.74, 14.8], [6.13, 5.18, 15.77], [7.42, 0.66, 16.08], [7.46, 3.11, 17.06], [4.75, 6.89, 17.29], [6.1, 1.12, 18.28], [6.11, 4.9, 18.46], [6.11, 7.33, 19.48], [7.45, 2.89, 19.71], [4.74, 5.34, 20.71], [6.1, 0.88, 20.9], [6.09, 3.33, 21.93], [6.09, 7.1, 22.12], [7.44, 1.34, 23.1], [4.74, 5.1, 23.38], [4.74, 7.54, 24.33], [6.09, 3.08, 24.62], [-0.76, 7.1, 12.34]]}, "run_times": ["search for forms and paths on the learned potential PET-MAD, 16 runs (95 to 132 atoms): 2 to 2,377 s each on 8 vCPUs (AMD EPYC, Intel Xeon).", "search for forms and paths on the learned potential PET-MAD, 2 runs (131 to 133 atoms): 882 to 6,925 s each on 16 vCPUs (AMD EPYC).", "force constants on the learned potential PET-MAD, from which DFT's optimiser starts, 12 runs (131 to 132 atoms): 30 to 365 s each on 8 vCPUs (AMD EPYC, Intel Xeon).", "r²SCAN relaxations of forms, paths and saddles in the DFT code, 15 runs (131 to 132 atoms): 13 to 101 s each on one H100.", "r²SCAN single point, with a search for lower electronic states, in the DFT code, 16 runs (131 to 132 atoms): 46 to 79 s each on one H100.", "PBEsol stresses of the perfect crystal, for its lattice, in the DFT code (2 atoms): 13 s on 16 vCPUs (AMD EPYC).", "PBEsol single point, with a search for lower electronic states, in the DFT code, 6 runs (131 to 132 atoms): 23 to 27 s each on one H100.", "RPBE stresses of the perfect crystal, for its lattice, in the DFT code (2 atoms): 13 s on 16 vCPUs (AMD EPYC).", "RPBE single point, with a search for lower electronic states, in the DFT code, 6 runs (131 to 132 atoms): 24 to 34 s each on one H100.", "r²SCAN single point, with a search for lower electronic states, in the DFT code (132 atoms): 51 s on one H200.", "PBEsol single point, with a search for lower electronic states, in the DFT code (132 atoms): 24 s on one H200.", "RPBE single point, with a search for lower electronic states, in the DFT code (132 atoms): 26 s on one H200.", "r²SCAN relaxations of forms, paths and saddles in the DFT code, 7 runs (95 to 96 atoms): 186 to 672 s each on 8 vCPUs (AMD EPYC 9755).", "r²SCAN single point, with a search for lower electronic states, in the DFT code, 8 runs (95 to 96 atoms): 676 to 1,544 s each on 8 vCPUs (AMD EPYC, AMD EPYC 9755, Intel Xeon).", "PBEsol single point, with a search for lower electronic states, in the DFT code, 5 runs (95 to 96 atoms): 238 to 544 s each on 8 vCPUs (AMD EPYC, AMD EPYC 9755).", "RPBE single point, with a search for lower electronic states, in the DFT code, 5 runs (95 to 96 atoms): 251 to 894 s each on 8 vCPUs (AMD EPYC, AMD EPYC 9755, Intel Xeon)."]}